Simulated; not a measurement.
{"formula": "Fr2RbBiF6", "space_group": "P2_1/c", "property": "Bader charges", "method": {"name": "r²SCAN, with Bader's analysis of the density", "program": "our DFT code", "known_error": "In our tests on over 100 crystals, our DFT code's and VASP's mean charges of an element differed by 0.01 e in the median, and by about 0.3 e at most, in perchlorates, where our DFT code's match a calculation with all the electrons."}, "notes": ["A Bader charge is not an oxidation state: in a salt it's usually smaller, and in an alloy it also counts how the atoms share the space.", "Our own script averages the atoms' charges, and gives any maximum of the density on a bond between two like atoms of a non-metal or metalloid to those atoms.", "The values leave out spin–orbit coupling.", "The remaining notes are on the crystal's structure and ground state.", "Nearly all the compounds of Fr from which the hull is built are copies of like elements' compounds, so a missing competing phase is likelier than usual.", "Without spin–orbit coupling, the gap in r²SCAN of a compound of Pb, Bi or Po can be far wider than the real one, as it is in PbTe and Bi₂Te₃.", "With spin–orbit coupling a gap in r²SCAN is usually too narrow, so it needn't be nearer the real one than the gap without."], "structure": {"cell": {"a": 7.002, "b": 6.937, "c": 12.016, "beta": 125.23}, "sites": [["Fr", "4e", 0.2558, 0.0194, 0.7506], ["Rb", "2a", 0, 0, 0], ["Bi", "2d", 0.5, 0, 0.5], ["F", "4e", 0.2093, 0.0147, 0.2743], ["F", "4e", 0.2869, 0.7061, 0.0338], ["F", "4e", 0.3361, 0.2489, 0.0374]], "relaxed_in": "r²SCAN", "starting_structure": "a guess, made by putting other elements into another crystal's structure, with its cell estimated from like compounds, by learned potentials and a fit to DFT's volumes"}, "values": {"mean_charges_e": {"Fr": 0.93, "Rb": 0.9, "Bi": 2.2, "F": -0.83}, "mean_basin_volumes_Å3": {"Fr": 42.5, "Rb": 25.3, "Bi": 17.3, "F": 18.5}}, "ground_state": {"method": "r²SCAN", "program": "our DFT code", "energy_above_hull_meV_per_atom": 0, "magnetic_order": "none"}, "run_times": {"this_property": ["Our DFT code, r²SCAN single point with Bader charges (20 atoms, 90 k-points): 27 s on 16 vCPUs (Intel Xeon)."]}}